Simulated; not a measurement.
{"formula": "Ba2Gd2O5", "space_group": "P4mm", "property": "lattice thermal conductivity", "of": {"temperature_K": 300}, "method": {"name": "harmonic phonons by finite displacements in r²SCAN", "program": "Our DFT code for the forces and phonopy 4.13 for the interpolation, with our own scripts for the force constants and sums", "known_error": "In our tests of r²SCAN, 11 of 136 crystals with a measured structure had an imaginary mode, and in 7 crystals whose lowest mode was at 20i to 73i cm⁻¹, VASP's lay within 9 cm⁻¹ of it."}, "notes": ["The remaining notes are on the crystal's structure and ground state.", "The gap in r²SCAN is typically 20 to 30% too narrow, by our tests.", "r²SCAN can choose the wrong magnetic order, or give one to a crystal that really has none."], "caution": "Some of these results are doubtful; see the notes after them.", "structure": {"cell": {"a": 4.452, "c": 8.591}, "sites": [["Ba", "1a", 0, 0, 0], ["Ba", "1a", 0, 0, 0.4594], ["Gd", "1b", 0.5, 0.5, 0.1974], ["Gd", "1b", 0.5, 0.5, 0.6958], ["O", "1b", 0.5, 0.5, 0.9467], ["O", "2c", 0.5, 0, 0.2131], ["O", "2c", 0.5, 0, 0.6284]], "relaxed_in": "r²SCAN", "starting_structure": "a calculated one from the Alexandria database"}, "values": {"conductivity_W_per_m_K": null}, "ground_state": {"method": "r²SCAN", "program": "our DFT code", "energy_above_hull_meV_per_atom": 105, "magnetic_order": "antiferromagnetic"}, "notes_on_the_results": {"notes": ["No conductivity was calculated, since the Boltzmann equation needs every phonon to be real.", "There are imaginary modes at 4 of the 6 wavevectors that were calculated. The lowest calculated mode is 107i cm⁻¹ at R. It has 94% of its kinetic energy on O. O moves furthest. So the crystal would distort at 0 K, unless zero-point motion prevents it. Heat can make such a structure stable, which harmonic phonons can't show.", "The remaining notes are on the crystal's structure and ground state.", "Another structure of this formula, one built by analogy in space group Pbam, lies 55 meV per atom below the crystal."]}, "run_times": {"this_property": ["Our DFT code, r²SCAN single point (18 atoms, 64 k-points, spin-polarised): 42 s on 4 vCPUs (AMD EPYC).", "Our DFT code, r²SCAN single point, 49 runs (spin-polarised): from 16 s (18 atoms, 64 k-points) to 98 s (36 atoms, 32 k-points) on 16 vCPUs, summing to 30 min.", "Our DFT code, PBEsol single point (18 atoms, 36 k-points, spin-polarised): 25 s on 4 vCPUs (Intel Xeon Platinum 8259CL).", "Our DFT code, PBEsol single point (18 atoms, 108 k-points, spin-polarised): 9 s on 16 vCPUs (AMD EPYC).", "Our DFT code, PBEsol relaxation (18 atoms, 36 k-points, spin-polarised, 7 steps): 20 s on 4 vCPUs (Intel Xeon 6975P-C).", "Our DFT code, PBEsol single point with band energies, 6 runs (18 atoms, 108 k-points, spin-polarised): from 23 s to 38 s (both of those: bands at 4 k-points) on 4 vCPUs, summing to 3.3 min.", "Our DFT code, PBEsol DFPT permittivity and Born charges with their ground state (18 atoms, 54 k-points, 96-point k-mesh for the field's response in a reduced basis, spin-polarised): 3.1 min on 16 vCPUs (AMD EPYC).", "phonopy, phonon spectrum and thermal properties from given force constants (9 atoms): 2 s on 4 vCPUs (AMD EPYC).", "phonopy, phonon density of states from given force constants (9 atoms): 2 s on 4 vCPUs (AMD EPYC).", "Together these used 9.1 vCPU-hours."]}}